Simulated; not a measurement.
{"material": "Cu₃Au(111) on LaAlO₃(11−20) (rhombohedral perovskite structure)", "family": "metal films on oxides and halides", "design": {"metal": "Cu3Au(111)", "substrate": "LaAlO3(11-20)"}, "interface": "Cu₃Au(111) on LaAlO₃(11−20) (rhombohedral perovskite structure)", "metal_structure": "L1₂", "model": "A clean film on a clean face, at 0 K. It is strained to a common cell with at least six of its atoms to a layer, and never to a smaller one or a multiple of that, even where the two lattices match, so it usually meets the face at many different sites. The work of adhesion is the work to part them, or twice the metal's surface energy if that is less. The contact angle follows from it by the Young–Dupré equation.", "method": "r²SCAN+rVV10 with PAW at 450 eV, in the DFT code. The learned potential PET-MAD searched for the face's reconstruction and the film's placing, and DFT relaxed the lowest that it found, with the ceramic's lower half held and the film's outer layers rigid. There is no dipole correction. Each material's crystal and surface energy, and an insulator's band edges, were calculated once beforehand, and aren't among this design's timed runs.", "check_against_measurements": {"summary": "The work of adhesion was compared with published wetting, mostly read at second hand (Harding 1970, Ogino 1973, Li 1992, Gladkikh 2015, and others). Nearly all is of liquid drops, whose works were divided by 0.78, the median ratio of the liquids' measured tensions to the calculated surface energies. On 46 pairs, changes were 0.73 J/m² off, against 0.84 for predicting none, but changes of substrate alone were no better than predicting none, and Fe, Co and Ni on silica came out about 1 J/m² too low. So the least change is supported only for a change of metal. A single contact angle, fitted to all pairs, does better, at 0.60. Pairs that reacted in the laboratory were left out, though some are allowed here, such as Ti on MgO. The angle was not scored, and the height and the barrier are unchecked. Three pairs that were found later, on Y₂O₃ and BaTiO₃, were missed by 0.4 to 0.6 J/m², and leave those figures nearly as they are. Only 16 of the listed crystals were compared, so the rest are unchecked, as are films of Sb, Bi and compounds.", "properties": {"work of adhesion": {"bar": "missed, with an error in a change of 0.73 J/m² where at most 0.45 was allowed, and 73% of signs right where 80% were needed", "least_change_taken_as_resolved": "0.8 J/m²"}}, "failed": {"a work of adhesion's change between two substrates": "an error in a change of 0.68 J/m², against a bar of 0.45 and 0.60 for predicting no change"}}, "warnings": ["The film is perfectly ordered, and none of its elements is let gather at a face. Its contact angle is only formal."], "work_of_adhesion_J_per_m2": 1.11, "work_to_part_J_per_m2": 1.11, "work_to_part_before_sides_relax_J_per_m2": 1.29, "work_to_part_by_PET_MAD_J_per_m2": 0.76, "given_back_as_sides_relax_J_per_m2": {"film": 0.09, "ceramic": 0.09}, "contact_angle_degrees": 108, "metal_surface_energy_J_per_m2": 1.63, "ceramic_surface_energy_mean_of_both_faces_J_per_m2": 1.86, "first_layer_above_highest_ceramic_atom_angstrom": 1.99, "first_layer_to_nearest_ceramic_atom": {"Au–O": {"least_angstrom": 2.96, "mean_angstrom": 3.08, "film_atoms": 5, "film_atoms_near_the_least": 5, "near_means_within_angstrom": 0.35}, "Au–La": {"least_angstrom": 3.14, "mean_angstrom": 3.5, "film_atoms": 5, "film_atoms_near_the_least": 2, "near_means_within_angstrom": 0.35}, "Au–Al": {"least_angstrom": 3.27, "mean_angstrom": 3.58, "film_atoms": 5, "film_atoms_near_the_least": 4, "near_means_within_angstrom": 0.35}, "Cu–O": {"least_angstrom": 1.95, "mean_angstrom": 2.6, "film_atoms": 15, "film_atoms_near_the_least": 6, "near_means_within_angstrom": 0.35}, "Cu–La": {"least_angstrom": 3.12, "mean_angstrom": 3.53, "film_atoms": 15, "film_atoms_near_the_least": 6, "near_means_within_angstrom": 0.35}, "Cu–Al": {"least_angstrom": 3.17, "mean_angstrom": 3.64, "film_atoms": 15, "film_atoms_near_the_least": 10, "near_means_within_angstrom": 0.35}}, "in_the_top_angstrom_of_a_cell_of_the_bare_face": "3 O and 2 La", "area_angstrom2": 121.3, "film_principal_strains": [0.0669, -0.0496], "angle_as_laid_between_film_shortest_in_plane_bond_and_face_shortest_repeat_degrees": 0.0, "k_mesh": [5, 1, 1], "electron_barrier_with_HSE06_edges_eV": 1.76, "ceramic_HSE06_gap_on_its_mesh_eV": 5.29, "barrier_range_over_the_middle_atoms_eV": 0.34, "barrier_definition": "The bulk's HSE06 conduction edge, lined up on the electrostatic potential at the slab's middle atoms, less the slab's r²SCAN+rVV10 Fermi level. The range is the span of those atoms' line-ups. That span is between single sites of a thin, relaxed slab, and isn't the mean's error. In 173 test designs the innermost atoms alone moved the mean by at most about 0.25 eV.", "bulk_HSE06_and_r2SCAN_edges_seconds_on_16_CPUs": 36, "crystals": ["LaAlO₃ is indexed in R-3c, with a = 5.353 Å, c = 13.077 Å, as DFT relaxed it. It started from the Crystallography Open Database's entry 1521190, which PET-MAD relaxed first.", "Cu₃Au is indexed in Pm-3m, with a = 3.716 Å, as DFT relaxed it. It started from the Crystallography Open Database's entry 9013496, which PET-MAD relaxed first."], "structure_relaxed_by_PET_MAD": {"cell_angstrom": [[-0.014, 5.344, 0.0], [-22.691, 0.0, 0.0], [0.0, 0.0, 29.568]], "elements": ["O", "O", "O", "O", "O", "O", "O", "O", "O", "La", "La", "La", "La", "La", "La", "Al", "Al", "Al", "Al", "Al", "Al", "O", "O", "O", "O", "O", "O", "O", "O", "O", "O", "O", "O", "O", "O", "O", "O", "O", "O", "La", "La", "La", "La", "La", "La", "Al", "Al", "Al", "Al", "Al", "Al", "O", "O", "O", "O", "O", "O", "O", "O", "O", "O", "O", "O", "O", "O", "O", "O", "O", "O", "La", "La", "La", "La", "La", "La", "Al", "Al", "Al", "Al", "Al", "Al", "O", "O", "O", "O", "O", "O", "O", "O", "O", "O", "O", "O", "O", "O", "O", "O", "O", "O", "La", "La", "La", "La", "La", "La", "Al", "Al", "Al", "Al", "Al", "Al", "O", "O", "O", "O", "O", "O", "O", "O", "O", "Cu", "Cu", "Cu", "Cu", "Cu", "Cu", "Cu", "Cu", "Cu", "Cu", "Cu", "Cu", "Cu", "Cu", "Cu", "Au", "Au", "Au", "Au", "Au", "Cu", "Cu", "Cu", "Cu", "Cu", "Cu", "Cu", "Cu", "Cu", "Cu", "Cu", "Cu", "Cu", "Cu", "Cu", "Au", "Au", "Au", "Au", "Au", "Cu", "Cu", "Cu", "Cu", "Cu", "Cu", "Cu", "Cu", "Cu", "Cu", "Cu", "Cu", "Cu", "Cu", "Cu", "Au", "Au", "Au", "Au", "Au", "Cu", "Cu", "Cu", "Cu", "Cu", "Cu", "Cu", "Cu", "Cu", "Cu", "Cu", "Cu", "Cu", "Cu", "Cu", "Au", "Au", "Au", "Au", "Au"], "positions_angstrom": [[-3.806, 1.671, 5.5], [-11.37, 1.671, 5.5], [-18.934, 1.671, 5.5], [-7.553, 3.668, 5.5], [-15.117, 3.668, 5.5], [-22.68, 3.668, 5.5], [-1.905, 5.341, 6.412], [-9.469, 5.341, 6.412], [-17.032, 5.341, 6.412], [-1.898, 2.67, 6.418], [-9.462, 2.67, 6.418], [-17.026, 2.67, 6.418], [-5.68, 2.669, 6.457], [-13.243, 2.669, 6.457], [-20.807, 2.669, 6.457], [-0.032, 5.124, 6.594], [-7.596, 5.124, 6.594], [-15.159, 5.124, 6.594], [-3.764, 0.216, 6.594], [-11.328, 0.216, 6.594], [-18.892, 0.216, 6.594], [-5.687, 5.342, 6.539], [-13.251, 5.342, 6.539], [-20.814, 5.342, 6.539], [-3.74, 3.911, 7.615], [-11.304, 3.911, 7.615], [-18.868, 3.911, 7.615], [-0.057, 1.429, 7.616], [-7.62, 1.429, 7.616], [-15.184, 1.429, 7.616], [-0.078, 4.144, 8.091], [-7.641, 4.144, 8.091], [-15.205, 4.144, 8.091], [-3.719, 1.197, 8.091], [-11.282, 1.197, 8.091], [-18.846, 1.197, 8.091], [-5.68, 2.671, 9.063], [-13.244, 2.671, 9.063], [-20.807, 2.671, 9.063], [-5.687, 5.342, 9.209], [-13.25, 5.342, 9.209], [-20.814, 5.342, 9.209], [-1.904, 5.342, 9.22], [-9.468, 5.342, 9.22], [-17.032, 5.342, 9.22], [-3.802, 2.677, 9.187], [-11.365, 2.677, 9.187], [-18.929, 2.677, 9.187], [-22.686, 2.665, 9.187], [-7.558, 2.665, 9.187], [-15.122, 2.665, 9.187], [-1.898, 2.671, 9.292], [-9.462, 2.671, 9.292], [-17.026, 2.671, 9.292], [-7.461, 1.261, 10.464], [-15.025, 1.261, 10.464], [-22.589, 1.261, 10.464], [-3.898, 4.082, 10.464], [-11.462, 4.082, 10.464], [-19.026, 4.082, 10.464], [-7.468, 3.933, 10.614], [-15.032, 3.933, 10.614], [-22.596, 3.933, 10.614], [-3.891, 1.41, 10.614], [-11.455, 1.41, 10.614], [-19.019, 1.41, 10.614], [-1.907, 5.343, 11.807], [-9.464, 5.352, 11.783], [-17.035, 5.337, 11.787], [-1.888, 2.669, 11.845], [-9.462, 2.676, 11.828], [-17.035, 2.672, 11.84], [-5.68, 2.674, 11.837], [-13.249, 2.678, 11.837], [-20.808, 2.669, 11.854], [-22.681, 5.344, 11.89], [-7.568, 5.354, 11.888], [-15.137, 5.354, 11.895], [-3.802, -0.006, 11.883], [-11.353, -0.0, 11.886], [-18.918, -0.015, 11.898], [-5.692, 5.337, 12.008], [-13.248, 5.348, 12.021], [-20.809, 5.341, 12.025], [-3.736, 3.875, 13.016], [-11.267, 3.882, 13.004], [-18.866, 3.842, 13.012], [-0.063, 1.461, 13.017], [-7.625, 1.493, 12.998], [-15.207, 1.49, 13.008], [-3.772, 1.196, 13.474], [-11.275, 1.198, 13.48], [-18.85, 1.172, 13.493], [-0.05, 4.125, 13.461], [-7.629, 4.165, 13.482], [-15.192, 4.175, 13.482], [-5.681, 2.708, 14.501], [-13.228, 2.676, 14.414], [-20.819, 2.637, 14.494], [-5.682, 5.336, 14.609], [-13.259, 5.361, 14.612], [-20.812, 5.333, 14.642], [-1.895, 5.323, 14.607], [-9.473, 5.358, 14.687], [-17.031, 5.358, 14.729], [-3.772, 2.802, 14.465], [-11.339, 2.82, 14.444], [-18.898, 2.781, 14.481], [-0.027, 2.522, 14.485], [-7.585, 2.548, 14.454], [-15.141, 2.57, 14.455], [-1.906, 2.638, 14.547], [-9.46, 2.688, 14.61], [-17.015, 2.685, 14.609], [-7.535, 1.116, 15.572], [-15.065, 1.182, 15.624], [-22.719, 1.072, 15.617], [-3.756, 4.209, 15.638], [-11.419, 4.221, 15.621], [-18.956, 4.212, 15.592], [-25.742, 4.414, 17.527], [-21.137, 7.728, 17.7], [-39.37, 5.375, 17.843], [-34.675, 9.052, 17.466], [-30.255, 6.58, 17.537], [-27.906, 8.34, 17.683], [-23.327, 6.275, 17.515], [-41.582, 3.992, 17.544], [-37.157, 6.881, 17.474], [-32.411, 5.126, 17.82], [-25.679, 7.225, 17.697], [-21.141, 5.163, 17.85], [-39.38, 8.182, 17.674], [-34.763, 6.415, 17.853], [-30.214, 4.017, 17.74], [-27.908, 5.695, 17.733], [-23.34, 8.949, 17.54], [-41.552, 6.652, 17.55], [-37.15, 4.191, 17.538], [-32.474, 7.769, 17.643], [-27.095, 6.924, 19.827], [-22.608, 4.691, 19.827], [-40.754, 7.936, 19.76], [-36.293, 5.645, 19.702], [-31.675, 3.684, 19.812], [-29.394, 5.255, 19.809], [-24.854, 8.488, 19.738], [-20.302, 6.399, 19.816], [-38.444, 4.144, 19.829], [-33.844, 7.444, 19.867], [-27.11, 4.225, 19.807], [-22.619, 7.395, 19.755], [-40.788, 5.271, 19.818], [-36.144, 8.266, 19.564], [-31.623, 6.376, 19.8], [-29.415, 7.911, 19.762], [-24.84, 5.787, 19.688], [-20.294, 3.693, 19.797], [-38.478, 6.847, 19.796], [-33.989, 4.733, 19.806], [-28.627, 3.91, 21.922], [-24.097, 7.116, 21.922], [-42.244, 4.978, 21.922], [-37.714, 8.185, 21.922], [-33.17, 6.047, 21.922], [-26.362, 5.513, 21.922], [-21.832, 8.719, 21.922], [-39.979, 6.582, 21.922], [-35.436, 4.444, 21.922], [-30.906, 7.65, 21.922], [-28.634, 6.582, 21.922], [-24.09, 4.444, 21.922], [-42.251, 7.65, 21.922], [-37.707, 5.513, 21.922], [-33.177, 8.719, 21.922], [-26.369, 8.185, 21.922], [-21.825, 6.047, 21.922], [-39.972, 3.91, 21.922], [-35.442, 7.116, 21.922], [-30.899, 4.978, 21.922], [-25.602, 4.266, 24.068], [-21.072, 7.472, 24.068], [-39.22, 5.335, 24.068], [-34.69, 8.541, 24.068], [-30.146, 6.403, 24.068], [-27.881, 8.007, 24.068], [-23.337, 5.869, 24.068], [-41.485, 3.732, 24.068], [-36.955, 6.938, 24.068], [-32.411, 4.8, 24.068], [-25.609, 6.938, 24.068], [-21.065, 4.8, 24.068], [-39.226, 8.007, 24.068], [-34.683, 5.869, 24.068], [-30.139, 3.732, 24.068], [-27.874, 5.335, 24.068], [-23.344, 8.541, 24.068], [-41.492, 6.403, 24.068], [-36.948, 4.266, 24.068], [-32.418, 7.472, 24.068]]}, "structure_relaxed_by_DFT": {"cell_angstrom": [[-0.014, 5.344, 0.0], [-22.691, 0.0, 0.0], [0.0, 0.0, 29.568]], "elements": ["O", "O", "O", "O", "O", "O", "O", "O", "O", "La", "La", "La", "La", "La", "La", "Al", "Al", "Al", "Al", "Al", "Al", "O", "O", "O", "O", "O", "O", "O", "O", "O", "O", "O", "O", "O", "O", "O", "O", "O", "O", "La", "La", "La", "La", "La", "La", "Al", "Al", "Al", "Al", "Al", "Al", "O", "O", "O", "O", "O", "O", "O", "O", "O", "O", "O", "O", "O", "O", "O", "O", "O", "O", "La", "La", "La", "La", "La", "La", "Al", "Al", "Al", "Al", "Al", "Al", "O", "O", "O", "O", "O", "O", "O", "O", "O", "O", "O", "O", "O", "O", "O", "O", "O", "O", "La", "La", "La", "La", "La", "La", "Al", "Al", "Al", "Al", "Al", "Al", "O", "O", "O", "O", "O", "O", "O", "O", "O", "Cu", "Cu", "Cu", "Cu", "Cu", "Cu", "Cu", "Cu", "Cu", "Cu", "Cu", "Cu", "Cu", "Cu", "Cu", "Au", "Au", "Au", "Au", "Au", "Cu", "Cu", "Cu", "Cu", "Cu", "Cu", "Cu", "Cu", "Cu", "Cu", "Cu", "Cu", "Cu", "Cu", "Cu", "Au", "Au", "Au", "Au", "Au", "Cu", "Cu", "Cu", "Cu", "Cu", "Cu", "Cu", "Cu", "Cu", "Cu", "Cu", "Cu", "Cu", "Cu", "Cu", "Au", "Au", "Au", "Au", "Au", "Cu", "Cu", "Cu", "Cu", "Cu", "Cu", "Cu", "Cu", "Cu", "Cu", "Cu", "Cu", "Cu", "Cu", "Cu", "Au", "Au", "Au", "Au", "Au"], "positions_angstrom": [[-3.806, 1.671, 5.5], [-11.37, 1.671, 5.5], [-18.934, 1.671, 5.5], [-7.553, 3.668, 5.5], [-15.117, 3.668, 5.5], [-22.68, 3.668, 5.5], [-1.905, 5.341, 6.412], [-9.469, 5.341, 6.412], [-17.032, 5.341, 6.412], [-1.898, 2.67, 6.418], [-9.462, 2.67, 6.418], [-17.026, 2.67, 6.418], [-5.68, 2.669, 6.457], [-13.243, 2.669, 6.457], [-20.807, 2.669, 6.457], [-0.032, 5.124, 6.594], [-7.596, 5.124, 6.594], [-15.159, 5.124, 6.594], [-3.764, 0.216, 6.594], [-11.328, 0.216, 6.594], [-18.892, 0.216, 6.594], [-5.687, 5.342, 6.539], [-13.251, 5.342, 6.539], [-20.814, 5.342, 6.539], [-3.74, 3.911, 7.615], [-11.304, 3.911, 7.615], [-18.868, 3.911, 7.615], [-0.057, 1.429, 7.616], [-7.62, 1.429, 7.616], [-15.184, 1.429, 7.616], [-0.078, 4.144, 8.091], [-7.641, 4.144, 8.091], [-15.205, 4.144, 8.091], [-3.719, 1.197, 8.091], [-11.282, 1.197, 8.091], [-18.846, 1.197, 8.091], [-5.68, 2.671, 9.063], [-13.244, 2.671, 9.063], [-20.807, 2.671, 9.063], [-5.687, 5.342, 9.209], [-13.25, 5.342, 9.209], [-20.814, 5.342, 9.209], [-1.904, 5.342, 9.22], [-9.468, 5.342, 9.22], [-17.032, 5.342, 9.22], [-3.802, 2.677, 9.187], [-11.365, 2.677, 9.187], [-18.929, 2.677, 9.187], [-22.686, 2.665, 9.187], [-7.558, 2.665, 9.187], [-15.122, 2.665, 9.187], [-1.898, 2.671, 9.292], [-9.462, 2.671, 9.292], [-17.026, 2.671, 9.292], [-7.461, 1.261, 10.464], [-15.025, 1.261, 10.464], [-22.589, 1.261, 10.464], [-3.898, 4.082, 10.464], [-11.462, 4.082, 10.464], [-19.026, 4.082, 10.464], [-7.468, 3.933, 10.614], [-15.032, 3.933, 10.614], [-22.596, 3.933, 10.614], [-3.891, 1.41, 10.614], [-11.455, 1.41, 10.614], [-19.019, 1.41, 10.614], [-1.906, 5.348, 11.795], [-9.464, 5.352, 11.778], [-17.035, 5.339, 11.786], [-1.886, 2.667, 11.857], [-9.462, 2.676, 11.848], [-17.033, 2.672, 11.863], [-5.675, 2.674, 11.852], [-13.248, 2.677, 11.851], [-20.806, 2.666, 11.871], [-22.68, 5.343, 11.889], [-7.565, 5.352, 11.888], [-15.135, 5.354, 11.895], [-3.803, -0.003, 11.884], [-11.356, 0.004, 11.888], [-18.922, -0.012, 11.899], [-5.691, 5.337, 11.998], [-13.249, 5.351, 12.012], [-20.81, 5.341, 12.013], [-3.734, 3.873, 13.007], [-11.274, 3.883, 13.001], [-18.87, 3.845, 13.01], [-0.058, 1.462, 13.016], [-7.621, 1.493, 12.992], [-15.201, 1.489, 13.01], [-3.776, 1.204, 13.454], [-11.278, 1.208, 13.465], [-18.86, 1.183, 13.475], [-0.054, 4.121, 13.45], [-7.628, 4.159, 13.468], [-15.191, 4.166, 13.469], [-5.681, 2.714, 14.488], [-13.229, 2.676, 14.411], [-20.82, 2.644, 14.487], [-5.674, 5.338, 14.616], [-13.263, 5.364, 14.606], [-20.817, 5.331, 14.641], [-1.895, 5.328, 14.595], [-9.474, 5.348, 14.67], [-17.03, 5.356, 14.705], [-3.77, 2.811, 14.462], [-11.343, 2.83, 14.449], [-18.903, 2.785, 14.485], [-0.03, 2.519, 14.491], [-7.583, 2.542, 14.449], [-15.141, 2.567, 14.465], [-1.91, 2.632, 14.53], [-9.461, 2.695, 14.582], [-17.02, 2.68, 14.586], [-7.54, 1.107, 15.552], [-15.072, 1.171, 15.611], [-22.72, 1.068, 15.603], [-3.746, 4.231, 15.603], [-11.422, 4.243, 15.606], [-18.954, 4.225, 15.577], [-25.769, 4.392, 17.499], [-21.14, 7.738, 17.623], [-39.38, 5.356, 17.804], [-34.708, 9.02, 17.43], [-30.258, 6.612, 17.499], [-27.927, 8.329, 17.627], [-23.327, 6.289, 17.498], [-41.594, 3.988, 17.51], [-37.153, 6.84, 17.45], [-32.422, 5.154, 17.781], [-25.71, 7.212, 17.657], [-21.156, 5.168, 17.81], [-39.404, 8.152, 17.606], [-34.745, 6.412, 17.813], [-30.23, 4.041, 17.706], [-27.919, 5.695, 17.708], [-23.351, 8.954, 17.512], [-41.564, 6.648, 17.506], [-37.186, 4.143, 17.457], [-32.482, 7.799, 17.582], [-27.11, 6.914, 19.781], [-22.624, 4.684, 19.782], [-40.765, 7.927, 19.709], [-36.317, 5.622, 19.635], [-31.692, 3.682, 19.755], [-29.398, 5.26, 19.762], [-24.86, 8.482, 19.684], [-20.309, 6.399, 19.756], [-38.44, 4.126, 19.771], [-33.837, 7.446, 19.807], [-27.119, 4.206, 19.746], [-22.617, 7.387, 19.695], [-40.799, 5.251, 19.759], [-36.149, 8.251, 19.506], [-31.623, 6.376, 19.743], [-29.426, 7.915, 19.705], [-24.853, 5.782, 19.631], [-20.307, 3.69, 19.738], [-38.495, 6.835, 19.736], [-34.002, 4.734, 19.745], [-28.619, 3.901, 21.84], [-24.089, 7.107, 21.84], [-42.237, 4.97, 21.84], [-37.707, 8.176, 21.84], [-33.163, 6.038, 21.84], [-26.354, 5.504, 21.84], [-21.824, 8.71, 21.84], [-39.972, 6.573, 21.84], [-35.428, 4.435, 21.84], [-30.898, 7.641, 21.84], [-28.626, 6.573, 21.84], [-24.082, 4.435, 21.84], [-42.244, 7.641, 21.84], [-37.7, 5.504, 21.84], [-33.17, 8.71, 21.84], [-26.361, 8.176, 21.84], [-21.817, 6.038, 21.84], [-39.965, 3.901, 21.84], [-35.435, 7.107, 21.84], [-30.891, 4.97, 21.84], [-25.595, 4.257, 23.986], [-21.065, 7.463, 23.986], [-39.212, 5.326, 23.986], [-34.682, 8.532, 23.986], [-30.138, 6.394, 23.986], [-27.873, 7.998, 23.986], [-23.33, 5.86, 23.986], [-41.477, 3.723, 23.986], [-36.947, 6.929, 23.986], [-32.403, 4.792, 23.986], [-25.602, 6.929, 23.986], [-21.058, 4.791, 23.986], [-39.219, 7.998, 23.986], [-34.675, 5.86, 23.986], [-30.132, 3.723, 23.986], [-27.867, 5.326, 23.986], [-23.336, 8.532, 23.986], [-41.484, 6.394, 23.986], [-36.94, 4.257, 23.986], [-32.41, 7.463, 23.986]]}, "run_times": ["search of a film's placings with PET-MAD (200 atoms): 229 s on 16 vCPUs (AMD EPYC).", "r²SCAN+rVV10 relaxation of a slab, 5 runs (80 to 200 atoms): 57 to 786 s each on 16 vCPUs (AMD EPYC).", "r²SCAN+rVV10 levels of a slab (200 atoms): 224 s on 16 vCPUs (AMD EPYC)."]}